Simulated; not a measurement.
{"formula": "CoIr6Pt", "space_group": "C2/m", "property": "magnetic ground state among collinear orders", "method": {"name": "r²SCAN", "program": "dft", "known_error": "On metals of V to Ni other than oxides and halides in our tests, it told rightly whether a magnet has a net moment or is an antiferromagnet in 82 of 96, made strong magnets' net moments 14% too large on average, and gave moments to 13 of 22 that have no magnetic order. Its competing phases and elements may have used any of our builds. Put on one zero, their energies agreed within 0.13 meV per atom in nine of ten, but about one magnetic run in fifty ended in another state."}, "notes": ["The moments are spins alone, and a site's is that within a sphere whose radius is about 0.4 of its atom's shortest bond.", "A label such as Ir1 counts that element's sites, in the structure's order.", "The values with spin–orbit coupling rest on a further run, with no atom moved and the spins started along c. All the others leave it out.", "Moments that are too large can reverse the polarisation's sign, as they do in iron.", "r²SCAN puts the magnetic metals Cr, Fe and Co too low in energy beside many of their compounds, so one that has been made can seem unstable, most of all where that element is among its competing phases.", "In our tests r²SCAN made most magnetic metals' net moments too large, a few by over half. A weak moment can be several times too large, and even a large one may not be real."], "caution": "Some of these results are doubtful; see the notes after them.", "values": {"magnetic_order": "ferromagnetic", "kind_of_order_is_decided_in_this_method": true, "net_moment_μB_per_formula_unit": 2.51, "magnetisation_T": 0.26, "site_moments_μB": {"Co": 2.03, "Ir1": 0.14, "Ir2": 0.15}, "spin_polarisation_at_fermi_level_percent": -4, "with_spin_orbit": {"sizes_of_spin_moments_μB": {"Co": 1.99}, "net_spin_moment_μB_per_formula_unit": 2.34}, "without_it_on_the_same_k_points": {"sizes_of_spin_moments_μB": {"Co": 2.02}, "net_spin_moment_μB_per_formula_unit": 2.33}, "list_of_orders": [{"order": "parallel spins", "energy_meV_per_magnetic_atom": 0}, {"order": "spins opposed in none of the Co–Co pairs at 3.82 Å, none at 4.68 Å and 1/4 at 7.16 Å", "energy_meV_per_magnetic_atom": 12.5}, {"order": "spins opposed in none of the Co–Co pairs at 3.82 Å, none at 4.68 Å and half at 7.16 Å", "energy_meV_per_magnetic_atom": 28}, {"order": "spins opposed in none of the Co–Co pairs at 3.82 Å, all at 4.68 Å and all at 7.16 Å", "energy_meV_per_magnetic_atom": 70}, {"order": "spins opposed in all of the Co–Co pairs at 3.82 Å, half at 4.68 Å and half at 7.16 Å", "energy_meV_per_magnetic_atom": 78}]}, "structure": {"cell": {"a": 8.542, "b": 3.827, "c": 7.655, "beta": 116.54}, "sites": [["Co", "2a", 0, 0, 0], ["Ir", "4i", 0.245, 0, 0.3668], ["Ir", "4i", 0.2539, 0, 0.8814], ["Ir", "4i", 0.4999, 0, 0.2457], ["Pt", "2c", 0, 0, 0.5]], "relaxed_in": "r²SCAN", "starting_structure": "a calculated one from the Alexandria database"}, "ground_state": {"method": "r²SCAN", "program": "dft", "energy_above_hull_meV_per_atom": 69}, "notes_on_the_results": {"notes": ["By their coarse meshes of k-points, the list's energies can be several meV off.", "The polarisation is averaged over about 0.1 eV, and is negative since it favours the minority spin.", "This is the lowest state found from eight collinear starts. The list's distances and energies, per Co, are from rougher runs with fewer k-points, on the structure relaxed from parallel spins. With the two compared states relaxed and with the full k-points, the best other state of short period (spins opposed in none of the pairs at 3.82 Å, none at 4.68 Å and half at 7.16 Å) lies 23 meV per Co higher. An order that turns over less often, as with two layers up and two down, or unevenly, as with one spin in four, lies closer to parallel spins, at +13.4 meV per Co with the full k-points, but isn't counted as the best other state. The list leaves out further states, from +88 up."]}}